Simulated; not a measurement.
{"formula": "SrGeO3", "space_group": "P2_12_12_1", "property": "Bader charges", "method": {"name": "r²SCAN, with Bader's analysis of the density", "program": "our DFT code", "known_error": "In our tests on over 100 crystals, our DFT code's and VASP's mean charges of an element differed by 0.01 e in the median, and by about 0.3 e at most, in perchlorates, where our DFT code's match a calculation with all the electrons."}, "notes": ["A Bader charge is not an oxidation state: in a salt it's usually smaller, and in an alloy it also counts how the atoms share the space.", "Our own script averages the atoms' charges, and gives any maximum of the density on a bond between two like atoms of a non-metal or metalloid to those atoms.", "The remaining notes are on the crystal's structure and ground state.", "The gap in r²SCAN is typically 20 to 30% too narrow, by our tests."], "caution": "The crystal's structure or ground state is in some doubt; see the notes after the results.", "structure": {"cell": {"a": 4.379, "b": 5.532, "c": 12.379}, "sites": [["Sr", "4a", 0.2186, 0.1742, 0.3635], ["Ge", "4a", 0.1769, 0.8152, 0.5806], ["O", "4a", 0.2292, 0.2841, 0.9453], ["O", "4a", 0.2308, 0.1236, 0.585], ["O", "4a", 0.2523, 0.3805, 0.1855]], "relaxed_in": "r²SCAN", "starting_structure": "a guess, made by putting other elements into another crystal's structure, and relaxing or resizing it with learned potentials"}, "values": {"mean_charges_e": {"Sr": 1.67, "Ge": 2.4, "O": -1.36}, "mean_basin_volumes_Å3": {"Sr": 17.6, "Ge": 7.8, "O": 16.5}}, "ground_state": {"method": "r²SCAN", "program": "our DFT code", "energy_above_hull_meV_per_atom": 38, "magnetic_order": "none"}, "notes_on_the_results": {"notes": ["The remaining notes are on the crystal's structure and ground state.", "The crystal lies 38 meV per atom above another structure of this formula, a measured one (COD 1530475) in space group P-1."]}, "run_times": {"this_property": ["Our DFT code, r²SCAN single point with Bader charges (20 atoms, 120 k-points): 43 s on 4 vCPUs (AMD EPYC)."]}}